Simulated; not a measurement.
{"formula": "KOsO4", "space_group": "I4_1/a", "property": "band gap", "method": {"name": "HSE06, without phonons or spin–orbit coupling", "program": "dft", "known_error": "We have no test on such magnets, and in our tests on 44 magnetic insulators of 3d metals HSE06 missed the measured gap by 0.7 eV on average."}, "notes": ["In our tests on eight semiconductors of Ru or Ir, HSE06's gaps were 0.3 eV wider than measured on average, and r²SCAN's were the nearer in six.", "HSE06's band edges were sought on its k-mesh, at points where the ground state's bands lie at or near their edges, and where its own levels pointed to a narrower gap. So a place that symmetry doesn't fix is usually taken from those bands, and is only rough.", "Spin–orbit coupling, which is left out, may change this gap.", "An atomic sphere holds only a third to three quarters of a 4d or 5d ion's spin.", "Coordinates of k are in the reciprocal axes of the conventional cell.", "The remaining notes are on the crystal's structure and ground state.", "r²SCAN can choose the wrong magnetic order, or give one to a crystal that really has none."], "caution": "Some of these results are doubtful; see the notes after them.", "values": {"band_gap_eV": 1.79, "gap_type": "indirect", "valence_top_at": "near k = (0.5, 0.27, 0.06)", "conduction_bottom_at": "Γ", "least_direct_gap_eV": 1.95, "least_direct_gap_at": "near k = (0, 0, 0.44)", "band_gap_with_spin_orbit_eV": null, "sizes_of_the_largest_moments_within_atomic_spheres_μB": {"Os": 0.32}}, "structure": {"origin_choice": 2, "cell": {"a": 5.718, "c": 12.458}, "sites": [["K", "4a", 0, 0.25, 0.125], ["Os", "4b", 0, 0.25, 0.625], ["O", "16f", 0.1315, 0.0244, 0.697]], "relaxed_in": "r²SCAN", "starting_structure": "a calculated one, made by putting other elements into a structure from the Materials Project or the Crystallography Open Database and relaxing it with the learned potential PET-OMat"}, "ground_state": {"method": "r²SCAN", "program": "dft", "energy_above_hull_meV_per_atom": 0, "band_gap_eV": 0.51, "band_gap_with_spin_orbit_eV": 0.5, "magnetic_order": "antiferromagnetic"}, "notes_on_the_results": {"notes": ["HSE06 can hold up moments and open a false gap in a compound of a 4d or 5d metal that is really a metal, as many ruthenates and molybdates are.", "HSE06 with spin–orbit coupling isn't set up here for magnets. The change that the coupling makes in r²SCAN would leave a gap of 1.78 eV, but what it does to this partly filled shell there needn't hold in HSE06."]}, "run_times": {"this_property": ["HSE06 single point with band energies (12 atoms, 32 k-points, bands at 5 k-points, spin-polarised): 32 s on 16 vCPUs (Intel Xeon)."]}}